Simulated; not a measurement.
{"material": "amorphous SiO₂/largely crystalline HfO₂ with an oxide layer of W, at 3.6×10¹⁴ cations/cm²", "family": "thinner and thicker dipole layers between amorphous silica and largely crystalline hafnia", "design": {"dopant": "W", "codopant": null, "share": 50, "cations": 4}, "added_cations_1e14_per_cm2": {"W": 3.63}, "method": "Learned potentials made this structure. NEP89 quenched the two films, and PET-MAD relaxed them, and then, with every mass set to 25 u, melted the middle of the stack at 5000 K, held it at 3200 K for 4.5 ps, cooled it to 1400 K in 9 ps and then to 100 K, and relaxed it. r²SCAN at 500 eV (PAW, Γ point, dipole correction) then relaxed it for up to 12 steps, towards 0.12 eV/Å. Atoms tagged 0 stayed where the potentials put them, and those tagged 2 moved as one body. The undoped stacks' and crystalline oxides' values were calculated beforehand in the DFT code, with the same PAW files. A threshold shift is the vacuum step of a blank, which is the same stack with a layer of HfO₂, less this stack's. The blank's layer has as many cations as this one. What HSE06 adds to the blank is taken from a blank with eight. No cell was tested for whether bonds still join the silica to the hafnia.", "check_against_measurements": "At this dose the method failed its check. With La, Al and Y, mean shifts from the blank were 0.165 V off, where predicting no shift gives 0.166, though the three came out in the measured order. From the stack with no layer, which wasn't the check's zero, they were 0.05 V off. The measured values were interpolated or scaled from other doses, and the other elements and quantities are unchecked at this one. No measured shift was compared for W.", "limits": "There is no silicon channel, gate metal or fixed charge, and the layer was put at the interface by hand. The potentials have no explicit long-range electrostatics. PET-MAD's energies favour large dipoles more than r²SCAN's do, so it probably exaggerates differences between layers. The slab's free faces can set its gap. The melt's height is fixed by an assumed volume for each oxide, which the added thickness mostly repeats.", "note": "This is one small glass. Its step scatters from glass to glass by 0.6 to 1.2 V, depending on the layer, so only the mean of many is a prediction. A state's shares are as the DFT code divides it among the atoms, and another division would give other shares.", "zero_of_the_shifts": "The blank only adds HfO₂ to HfO₂, which should shift nothing, yet its vacuum step lies 0.21 ± 0.05 V from that of the stack with no layer, for an unknown cause. So the zero of these shifts is unsure by about that much, and those from the blank were mostly more negative than the measured ones. This layer's mean shift is negative from the blank and positive from the stack with no layer, so the calculation doesn't show which way it moves a threshold.", "threshold_shift_of_all_cells_V": {"mean": -0.189, "standard_error": 0.075, "cells": 126, "mean_from_the_stack_with_no_layer": 0.023}, "r2SCAN": {"vacuum_step_hafnia_less_silica_eV": -0.977, "slab_gap_eV": 2.881, "highest_filled_state_shares": {"O": 0.96, "Si": 0.0, "Hf": 0.04, "W": 0.0}, "lowest_empty_state_shares": {"O": 0.41, "Si": 0.0, "Hf": 0.06, "W": 0.53}, "threshold_shift_V": -0.943, "largest_force_left_eV_per_angstrom": 0.101, "dopants": {"W": {"effective_coordination_number": 4.7, "oxygen_bond_angstrom": 1.862, "share_of_its_oxygens_on_Si": 0.05, "share_of_its_oxygens_on_Hf": 0.8}}, "Si_O_Si_bridges": 45, "oxygens_on_one_Si": 6, "O_O_bonds": 0}, "structure_from_the_learned_potentials": {"cell_angstrom": [10.5, 10.5, 29.0], "elements": "O O O O O O O O Si O Si O O O Si O Si O O Si O Si O O Si Si Si O O O Si O O O Si O Si O O O Si O O O O O O O O Si Si Si Si O Si O O O O Si O O Si O Si O Si O O O Si Si Hf O O Hf Hf O O O O Hf O O O O O Hf O Hf O O O O Hf O O Hf O Hf O Hf O O O O O O Hf O O O O Hf Hf Hf O Hf O O Hf O O O Hf O Hf O O O Hf Hf O O Hf O Hf O O O Hf O Hf O O W O O W O W O O W O O O O O O", "tags": "0010101011011011001010000001111001010101011010001010001011110011101010112121222212122121111211212112121222112222121121221121221221221121111212111111111111111111", "positions_angstrom": [[5.346, 7.885, 5.751], [6.791, 5.822, 6.152], [5.01, 1.826, 12.958], [0.037, 2.566, 6.967], [7.029, 9.394, 12.738], [3.437, 4.273, 8.386], [8.27, 5.254, 12.236], [1.665, 0.792, 5.999], [3.398, 8.852, 14.253], [6.224, 0.392, 10.608], [1.586, 2.216, 6.761], [7.127, 4.997, 9.972], [6.799, 8.533, 9.541], [2.336, 8.826, 7.498], [7.255, 10.133, 9.541], [1.652, 3.193, 10.209], [7.77, 0.373, 6.6], [4.191, 5.452, 6.128], [9.867, 2.407, 18.65], [1.474, 7.513, 7.974], [5.69, 4.0, 11.916], [8.383, 5.905, 6.421], [7.542, 0.557, 8.196], [5.347, 9.317, 7.948], [9.937, 8.491, 6.211], [5.214, 8.133, 9.062], [2.143, 9.734, 6.137], [0.274, 3.902, 12.334], [4.565, 8.35, 13.134], [2.975, 3.339, 12.424], [1.278, 10.321, 12.837], [5.153, 6.782, 8.147], [8.458, 3.424, 8.287], [1.228, 1.32, 12.148], [2.932, 2.97, 9.201], [2.695, 10.191, 13.658], [5.375, 6.476, 6.55], [6.848, 4.067, 19.966], [8.534, 5.994, 8.047], [0.235, 6.534, 11.834], [9.028, 3.075, 6.789], [7.539, 1.424, 12.823], [9.781, 4.853, 10.125], [8.937, 9.77, 6.301], [2.875, 6.84, 11.831], [9.098, 7.178, 5.675], [3.725, 9.862, 5.696], [1.899, 6.135, 7.194], [8.502, 10.286, 10.66], [8.52, 4.809, 9.157], [4.404, 7.405, 11.788], [2.922, 4.879, 6.955], [5.168, 9.394, 6.319], [10.449, 7.977, 7.666], [7.361, 0.169, 11.805], [0.84, 8.941, 5.432], [4.31, 8.21, 10.361], [1.24, 9.035, 11.786], [8.698, 7.592, 17.603], [1.502, 2.92, 11.814], [6.382, 10.398, 5.886], [2.355, 1.893, 8.148], [1.448, 7.478, 11.255], [4.144, 2.549, 10.258], [6.36, 1.825, 13.92], [8.192, 1.866, 6.092], [4.467, 2.908, 11.853], [2.261, 3.598, 6.164], [1.551, 7.381, 9.612], [8.988, 4.465, 5.937], [9.874, 5.144, 11.718], [6.737, 5.18, 11.529], [3.937, 2.381, 23.142], [8.17, 5.328, 15.384], [2.648, 4.134, 23.512], [6.384, 9.154, 14.552], [1.272, 4.133, 22.043], [0.15, 9.384, 21.746], [7.929, 5.877, 21.552], [7.924, 9.378, 21.551], [6.2, 0.61, 15.061], [3.934, 9.381, 23.143], [8.918, 0.566, 19.883], [5.403, 5.882, 21.745], [5.088, 7.632, 23.564], [2.25, 4.501, 15.551], [2.676, 9.382, 21.56], [5.439, 0.784, 17.519], [8.409, 9.112, 15.22], [0.091, 4.262, 18.22], [6.554, 0.664, 19.497], [7.894, 7.63, 23.504], [3.969, 2.039, 16.306], [4.915, 4.477, 16.208], [1.271, 7.634, 22.044], [4.355, 7.158, 19.044], [2.643, 0.632, 23.514], [5.202, 7.438, 17.246], [7.06, 7.661, 19.837], [3.94, 5.881, 23.14], [1.627, 5.8, 17.994], [6.523, 4.133, 22.038], [6.686, 2.352, 17.557], [10.334, 7.634, 23.568], [5.09, 4.132, 23.565], [2.646, 7.634, 23.516], [1.446, 0.809, 19.853], [3.751, 4.123, 18.568], [9.182, 9.381, 23.135], [2.679, 5.885, 21.559], [0.152, 2.384, 21.746], [5.398, 9.384, 21.748], [6.452, 5.869, 17.679], [9.184, 2.383, 23.136], [6.917, 4.119, 16.458], [10.442, 0.455, 18.597], [5.086, 0.633, 23.567], [2.642, 2.369, 19.457], [7.892, 0.634, 23.5], [10.332, 0.633, 23.564], [2.975, 5.918, 19.489], [1.44, 7.401, 19.837], [7.895, 4.135, 23.513], [1.023, 8.139, 17.059], [6.515, 0.634, 22.035], [7.926, 2.391, 21.552], [7.687, 5.787, 19.318], [0.155, 5.885, 21.751], [10.337, 4.131, 23.566], [1.721, 2.946, 17.649], [1.269, 0.633, 22.042], [9.184, 5.881, 23.138], [9.986, 8.902, 19.182], [3.541, 6.752, 16.513], [6.518, 7.633, 22.034], [10.077, 7.206, 14.752], [1.691, 6.537, 15.857], [6.072, 9.337, 17.685], [4.03, 1.191, 18.765], [2.678, 2.38, 21.561], [7.887, 2.342, 19.316], [5.4, 2.384, 21.747], [7.767, 9.473, 19.145], [1.397, 4.113, 19.935], [8.721, 10.403, 17.406], [9.627, 0.071, 15.59], [10.228, 5.92, 16.801], [9.02, 1.631, 15.31], [8.689, 6.992, 15.798], [0.074, 10.257, 13.958], [3.389, 3.666, 16.694], [6.717, 7.41, 15.543], [6.675, 3.155, 14.729], [0.168, 7.363, 18.441], [8.442, 4.205, 17.974], [2.267, 7.745, 14.413], [9.759, 5.88, 19.331], [0.599, 0.307, 16.635], [5.755, 6.493, 11.775], [4.454, 9.088, 15.483]]}, "structure_after_r2SCAN": {"cell_angstrom": [10.5, 10.5, 29.0], "elements": "O O O O O O O O Si O Si O O O Si O Si O O Si O Si O O Si Si Si O O O Si O O O Si O Si O O O Si O O O O O O O O Si Si Si Si O Si O O O O Si O O Si O Si O Si O O O Si Si Hf O O Hf Hf O O O O Hf O O O O O Hf O Hf O O O O Hf O O Hf O Hf O Hf O O O O O O Hf O O O O Hf Hf Hf O Hf O O Hf O O O Hf O Hf O O O Hf Hf O O Hf O Hf O O O Hf O Hf O O W O O W O W O O W O O O O O O", "tags": "0010101011011011001010000001111001010101011010001010001011110011101010112121222212122121111211212112121222112222121121221121221221221121111212111111111111111111", "positions_angstrom": [[5.346, 7.885, 5.751], [6.791, 5.822, 6.152], [4.971, 1.723, 12.828], [0.037, 2.566, 6.967], [6.935, 9.302, 12.625], [3.437, 4.273, 8.386], [8.255, 5.241, 12.211], [1.665, 0.792, 5.999], [3.286, 8.873, 14.167], [6.198, 0.324, 10.529], [1.586, 2.216, 6.761], [7.117, 4.982, 9.958], [6.812, 8.477, 9.5], [2.336, 8.826, 7.498], [7.25, 10.079, 9.486], [1.652, 3.24, 10.187], [7.77, 0.373, 6.6], [4.191, 5.452, 6.128], [9.775, 2.278, 18.357], [1.474, 7.513, 7.974], [5.674, 3.96, 11.878], [8.383, 5.905, 6.421], [7.542, 0.557, 8.196], [5.347, 9.317, 7.948], [9.937, 8.491, 6.211], [5.214, 8.133, 9.062], [2.143, 9.734, 6.137], [0.271, 3.91, 12.325], [4.493, 8.332, 13.096], [2.966, 3.316, 12.398], [1.233, 10.32, 12.706], [5.153, 6.782, 8.147], [8.458, 3.424, 8.287], [1.19, 1.326, 12.047], [2.932, 2.97, 9.201], [2.626, 10.227, 13.57], [5.375, 6.476, 6.55], [6.761, 3.934, 19.647], [8.534, 5.994, 8.047], [0.223, 6.532, 11.792], [9.028, 3.075, 6.789], [7.518, 1.322, 12.73], [9.78, 4.844, 10.118], [8.937, 9.77, 6.301], [2.86, 6.784, 11.779], [9.098, 7.178, 5.675], [3.725, 9.862, 5.696], [1.899, 6.135, 7.194], [8.488, 10.212, 10.61], [8.52, 4.809, 9.157], [4.377, 7.369, 11.755], [2.922, 4.879, 6.955], [5.168, 9.394, 6.319], [10.449, 7.977, 7.666], [7.324, 0.076, 11.722], [0.84, 8.941, 5.432], [4.312, 8.219, 10.358], [1.264, 9.032, 11.666], [8.583, 7.432, 17.337], [1.487, 2.928, 11.779], [6.382, 10.398, 5.886], [2.355, 1.893, 8.148], [1.443, 7.456, 11.215], [4.134, 2.514, 10.227], [6.314, 1.73, 13.777], [8.192, 1.866, 6.092], [4.444, 2.878, 11.806], [2.261, 3.598, 6.164], [1.563, 7.341, 9.587], [8.988, 4.465, 5.937], [9.863, 5.143, 11.706], [6.72, 5.15, 11.511], [3.836, 2.242, 22.818], [8.052, 5.226, 15.133], [2.547, 3.996, 23.188], [6.268, 9.061, 14.42], [1.17, 3.994, 21.718], [0.048, 9.245, 21.421], [7.828, 5.738, 21.227], [7.822, 9.239, 21.227], [6.142, 0.536, 14.933], [3.833, 9.242, 22.818], [8.821, 0.438, 19.614], [5.301, 5.743, 21.42], [4.987, 7.492, 23.239], [2.141, 4.4, 15.232], [2.574, 9.243, 21.235], [5.345, 0.645, 17.192], [8.314, 9.0, 15.0], [0.013, 4.116, 17.889], [6.447, 0.535, 19.196], [7.792, 7.491, 23.179], [3.863, 1.934, 15.951], [4.801, 4.383, 15.897], [1.17, 7.495, 21.72], [4.209, 7.046, 18.776], [2.542, 0.493, 23.189], [5.096, 7.321, 17.025], [6.94, 7.521, 19.53], [3.838, 5.742, 22.816], [1.536, 5.661, 17.663], [6.422, 3.994, 21.713], [6.56, 2.242, 17.284], [10.233, 7.495, 23.243], [4.989, 3.993, 23.24], [2.544, 7.496, 23.191], [1.364, 0.67, 19.54], [3.652, 3.991, 18.248], [9.081, 9.242, 22.81], [2.578, 5.746, 21.234], [0.051, 2.245, 21.422], [5.297, 9.245, 21.423], [6.315, 5.736, 17.44], [9.083, 2.244, 22.811], [6.799, 4.026, 16.234], [10.337, 0.323, 18.341], [4.984, 0.494, 23.242], [2.553, 2.226, 19.134], [7.791, 0.495, 23.176], [10.231, 0.494, 23.24], [2.856, 5.763, 19.181], [1.34, 7.262, 19.524], [7.794, 3.996, 23.188], [0.939, 8.014, 16.789], [6.414, 0.494, 21.71], [7.825, 2.252, 21.227], [7.617, 5.662, 19.025], [0.054, 5.746, 21.427], [10.236, 3.992, 23.242], [1.628, 2.803, 17.325], [1.168, 0.494, 21.718], [9.083, 5.742, 22.813], [9.867, 8.762, 18.886], [3.461, 6.646, 16.2], [6.417, 7.494, 21.71], [9.936, 7.067, 14.416], [1.619, 6.426, 15.562], [6.028, 9.204, 17.395], [3.917, 1.052, 18.418], [2.576, 2.24, 21.236], [7.785, 2.2, 19.015], [5.298, 2.245, 21.422], [7.663, 9.34, 18.868], [1.306, 3.984, 19.607], [8.598, 10.322, 17.146], [9.516, -0.015, 15.365], [10.129, 5.829, 16.494], [8.944, 1.567, 15.109], [8.586, 6.883, 15.509], [-0.033, 10.19, 13.738], [3.284, 3.552, 16.366], [6.592, 7.283, 15.296], [6.614, 3.089, 14.51], [0.061, 7.226, 18.142], [8.355, 4.093, 17.671], [2.133, 7.783, 14.23], [9.695, 5.731, 19.029], [0.505, 0.171, 16.386], [5.722, 6.455, 11.764], [4.325, 9.108, 15.412]]}, "run_times": ["melt and quench of 2 cells with the learned potential PET-MAD, 64 runs (160 atoms): 2,167 to 4,503 s each on 4 vCPUs (AMD EPYC, Intel Xeon).", "r²SCAN relaxation, 128 runs (160 atoms): 120 to 863 s each on 16 vCPUs (AMD EPYC, Intel Xeon).", "HSE06 single point, 4 runs (160 atoms): 440 to 1,287 s each on 16 vCPUs (AMD EPYC, Intel Xeon)."]}